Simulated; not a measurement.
{"formula": "Mg2Ge3O8", "space_group": "C2/m", "property": "point defect", "of": {"defect": "Ge on Mg's site"}, "method": {"name": "HSE06 supercell at one k-point, with the atoms held where r²SCAN left them after a search in PBEsol, and corrected for its size", "program": "VASP 6.6.1, with our DFT code for the band gap and the permittivities, and pydefect 0.10.1 for the correction", "known_error": "This sort of defect wasn't checked systematically, but donors' levels deeper than 0.1 eV were 0.3 eV from measured ones on average, and anion vacancies' 0.5 eV."}, "notes": ["Charges from +2 to 0 were calculated, in a supercell of 78 atoms whose images lie 9.8 Å apart. There, at one mean-value k-point, away from Γ, VASP relaxed eleven defect structures with PBEsol, and then, with r²SCAN, the best at each charge that the defect held. A relaxation stops, often at its first step in the second functional, once it is predicted to gain under 4 meV more in the first or 8 meV in the second, and that gain is counted. One that runs out of steps may have up to 50 meV left. The size correction (after Kumagai and Oba) uses a static permittivity of 7.5 to 10.8 by axis.", "Only the nearest neighbours are listed, so longer bonds may be left out.", "The remaining notes are on the crystal's structure and ground state.", "The gap in r²SCAN is typically 20 to 30% too narrow, by our tests."], "caution": "Some of these results are doubtful; see the notes after them.", "values": {"host_band_gap_eV": 5.32, "stable_charges": [2, 0], "further_charges_may_be_stable": true, "transition_levels": [{"charges": "+2/0", "above_valence_band_eV": 3.57, "below_conduction_band_eV": 1.75}]}, "structure": {"cell": {"a": 9.912, "b": 5.691, "c": 4.882, "beta": 102.67}, "sites": [["Mg", "4i", 0.2874, 0, 0.8953], ["Ge", "2a", 0, 0, 0], ["Ge", "4h", 0, 0.2603, 0.5], ["O", "4i", 0.0999, 0, 0.3728], ["O", "4i", 0.3946, 0, 0.5992], ["O", "8j", 0.1135, 0.2262, 0.8697]], "relaxed_in": "r²SCAN", "starting_structure": "a calculated one from the Alexandria database"}, "ground_state": {"method": "r²SCAN", "program": "our DFT code", "energy_above_hull_meV_per_atom": 37, "magnetic_order": "none"}, "notes_on_the_results": {"notes": ["VASP then ran HSE06 on three of the defect's structures and on the perfect cell, with the atoms held. Those are the states that were stable in r²SCAN or might become so, and the hybrid hasn't tested any other charge. The valence-band top is the perfect cell's highest level, moved by r²SCAN's step from its k-point to the true top, and the gap of 5.3 eV is HSE06's by our DFT code.", "As the Fermi level rises through the gap, the defect's charge goes from +2 to 0. (+2/0) lies 3.57 eV above the valence-band top and 1.75 eV below the conduction-band bottom. It takes more than one electron at once (negative U), and there the charge +1 lies 0.24 eV higher. No negative state was found to be stable in the gap.", "Counting from the valence-band top, the study from r²SCAN's energies, in the same gap, has (+2/0) at 3.59 eV.", "At a charge of +2, it has 5 O at 1.83 to 1.97 Å, where Mg had 5 O at 1.97 to 2.13 Å. At a charge of 0, it has 5 O at 1.98 to 2.41 Å, where Mg had 5 O at 1.97 to 2.13 Å.", "No run was made at a negative charge, since the search stops where PBEsol shows no level of the defect's own for more electrons, so such a state isn't ruled out.", "HSE06 often makes so wide a gap too narrow, by a few tenths of an eV or, in the widest, by over 2 eV, so levels may lie further from one edge or both than is given, and one just inside the true gap may be missed."]}, "run_times": {"this_property": ["Our DFT code, r²SCAN single point (13 atoms, 64 k-points): 5 s on 4 vCPUs (AMD EPYC 9R45).", "Our DFT code, HSE06 single point with band energies (13 atoms, 48 k-points, bands at 1 k-point): 29 s on 16 vCPUs (AMD EPYC).", "Our DFT code, r²SCAN single point with band energies (13 atoms, 150 k-points, bands at 4 k-points): 8 s on 4 vCPUs (Intel Xeon Platinum 8488C).", "Our DFT code, r²SCAN DFPT Γ-point phonons, permittivity and Born charges with their ground state (13 atoms, 64 k-points, further k-points of its own for the field's response): 82 s on 4 vCPUs (Intel Xeon Platinum 8259CL).", "pydefect, finite-size charge corrections, 10 runs: 2 to 3 s each on 4 vCPUs (AMD EPYC), summing to 24 s.", "Its runs, timed or not, include those on the perfect crystal, and the semilocal search for the defect's structures."]}}